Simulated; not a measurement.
{"material": "amorphous Zn₀.₆Ho₀.₄O₁.₂ on monolayer MoSe₂", "family": "amorphous insulators on monolayer channels", "design": {"channel": "MoSe2", "host": "Zn", "guest": "Ho", "share": 0.4, "nitrogen": 0}, "what": "one cell of amorphous Zn₀.₆Ho₀.₄O₁.₂", "formula": "Ho22Zn33O66", "method": "Quenched from the melt with the learned potential PET-MAD, which also gave the vibrations, and relaxed with its cell in r²SCAN (our DFT code). The gap with vibrations is from one snapshot, so its difference from the gap at rest is noisy. A gap is at Γ. It passes over one filled level for every 20 anions, and up to as many empty ones that are spread over fewer than ten atoms. The optical permittivity is from r²SCAN in VASP.", "check_against_measurements": {"summary": "This method failed its check, against 20 barriers for holes by photoemission on MoS₂ and WS₂ of one or more layers. A change of insulator was 1.31 eV off (root mean square), where 0.5 was allowed and predicting no change gives 1.28. The values were 1.0 eV off, and the worst, one each of TiO₂ and ZnO, 2.5 eV. Three changes of channel on silica were 0.95 eV off, against 0.57. Six conduction edges by internal photoemission were from 0.4 eV too low to 1.4 eV too high. These figures are from before hydrogen was tethered to the anions in the melt. The channel's gap, which the barrier for electrons subtracts, is unchecked, as are the density, the permittivity and the bonds.", "properties": {}}, "known_limit": "Where our DFT code holds a lanthanide's 4f shell in the core, it uses pslibrary's PAW files with an added f projector. That projector was set by agreement with VASP, so a repeat in VASP isn't wholly independent.", "caveats": ["The learned potential treated Ho as Y. DFT has Ho with its 4f shell in the core, so the edges leave out any 4f levels.", "By our own rule, a cell is partly crystallised if its cations' strongest Bragg peak is over half a perfect crystal's. Glassy ones have 0.15 to 0.4 of it, and some lie between.", "The hybrid's gaps of these glasses can miss those of real films by about 2 eV either way. Silica's is 9.9 eV against a measured 8.9 (Afanas'ev and Stesmans, 2000)."], "quench_ps": 14.7, "partly_crystallised": false, "density_g_cm3": 7.039, "optical_permittivity_zz": 3.896, "gap_ev": {"r2scan": 2.262, "hse06": 3.402, "dielectric_dependent_pbe0": 4.194, "dielectric_dependent_pbe0_with_vibrations": 3.869}, "cations": {"Ho": {"anions_around": 6.364, "median_bond_angstrom": 2.278}, "Zn": {"anions_around": 3.97, "median_bond_angstrom": 1.98}}, "largest_force_left_ev_angstrom": 0.027, "structure_from_learned_potential": {"lattice_angstrom": [[11.814, 0.0, 0.0], [0.0, 11.814, 0.0], [0.0, 0.0, 11.814]], "sites_fractional": [["O", 0.1188, 0.2862, 0.0695], ["Zn", 0.7631, 0.7533, 0.8388], ["O", 0.4837, 0.7518, 0.3826], ["Zn", 0.5575, 0.9855, 0.1791], ["Zn", 0.161, 0.1146, 0.0236], ["Zn", 0.3073, 0.6024, 0.883], ["Ho", 0.7509, 0.2506, 0.4939], ["O", 0.1302, 0.0251, 0.166], ["O", 0.5268, 0.4452, 0.3732], ["O", 0.2303, 0.0185, 0.6602], ["Zn", 0.9823, 0.4353, 0.4827], ["Ho", 0.3901, 0.8257, 0.0691], ["Zn", 0.9632, 0.9305, 0.9045], ["Zn", 0.026, 0.6899, 0.9479], ["O", 0.7545, 0.3155, 0.317], ["O", 0.4005, 0.9614, 0.2079], ["Ho", 0.3089, 0.3059, 0.8791], ["O", 0.0482, 0.9049, 0.7692], ["Ho", 0.8525, 0.9236, 0.3649], ["Zn", 0.6446, 0.2142, 0.9482], ["O", 0.8975, 0.6526, 0.8322], ["Ho", 0.8544, 0.5512, 0.6714], ["Ho", 0.7337, 0.1464, 0.2273], ["Zn", 0.7913, 0.6763, 0.4707], ["Ho", 0.0876, 0.7256, 0.4526], ["O", 0.16, 0.7501, 0.6256], ["Ho", 0.6414, 0.753, 0.2849], ["Zn", 0.1467, 0.9909, 0.5102], ["O", 0.0593, 0.7462, 0.2693], ["O", 0.1635, 0.2519, 0.7702], ["Zn", 0.5998, 0.4855, 0.5279], ["O", 0.4877, 0.9258, 0.5135], ["Ho", 0.651, 0.4545, 0.2356], ["O", 0.2733, 0.5187, 0.2307], ["O", 0.8562, 0.3831, 0.5591], ["O", 0.5015, 0.3854, 0.1234], ["O", 0.2523, 0.6338, 0.4415], ["Ho", 0.9171, 0.6202, 0.2357], ["O", 0.2497, 0.9528, 0.3938], ["O", 0.3126, 0.1469, 0.9942], ["O", 0.2879, 0.5572, 0.7241], ["O", 0.1653, 0.6925, 0.8623], ["Ho", 0.4471, 0.278, 0.4048], ["Zn", 0.1162, 0.4522, 0.0207], ["Zn", 0.9566, 0.8568, 0.6308], ["Zn", 0.6138, 0.0048, 0.455], ["O", 0.4954, 0.0303, 0.7491], ["Zn", 0.9003, 0.3507, 0.2371], ["O", 0.8964, 0.2134, 0.146], ["O", 0.5442, 0.6115, 0.1991], ["O", 0.3076, 0.2154, 0.2616], ["O", 0.9936, 0.4253, 0.9096], ["Zn", 0.1258, 0.6093, 0.7186], ["O", 0.5894, 0.3256, 0.5524], ["Zn", 0.4198, 0.0691, 0.8934], ["Ho", 0.7189, 0.0021, 0.7273], ["Zn", 0.7801, 0.3086, 0.7852], ["O", 0.5516, 0.191, 0.286], ["O", 0.0404, 0.4881, 0.6507], ["O", 0.7139, 0.8235, 0.4604], ["O", 0.6407, 0.8159, 0.7408], ["O", 0.9278, 0.2402, 0.7738], ["O", 0.0858, 0.1515, 0.5413], ["Zn", 0.3894, 0.5015, 0.0966], ["Ho", 0.5306, 0.2116, 0.6899], ["O", 0.285, 0.3806, 0.4803], ["O", 0.6638, 0.9753, 0.3042], ["O", 0.7303, 0.6756, 0.991], ["O", 0.6607, 0.1028, 0.5714], ["O", 0.3941, 0.7936, 0.6808], ["O", 0.8518, 0.1143, 0.3908], ["Zn", 0.5802, 0.662, 0.0414], ["O", 0.4854, 0.2313, 0.9007], ["O", 0.0314, 0.5462, 0.3808], ["O", 0.0389, 0.3152, 0.3318], ["Zn", 0.0391, 0.3652, 0.7572], ["Ho", 0.0318, 0.0938, 0.7256], ["O", 0.4241, 0.6479, 0.9958], ["O", 0.7971, 0.9156, 0.8884], ["Ho", 0.5583, 0.752, 0.5727], ["O", 0.4027, 0.1619, 0.5443], ["O", 0.2295, 0.7766, 0.112], ["O", 0.375, 0.9045, 0.904], ["O", 0.0433, 0.5853, 0.0848], ["Zn", 0.4931, 0.8624, 0.795], ["Ho", 0.7886, 0.8607, 0.0696], ["Ho", 0.4125, 0.5874, 0.3528], ["O", 0.6925, 0.6055, 0.5837], ["Zn", 0.1913, 0.4841, 0.3866], ["Ho", 0.9476, 0.2516, 0.97], ["Ho", 0.2252, 0.8514, 0.7674], ["Ho", 0.2445, 0.2348, 0.6002], ["O", 0.9241, 0.7038, 0.5622], ["O", 0.821, 0.7801, 0.2355], ["O", 0.5922, 0.8341, 0.1098], ["Zn", 0.3656, 0.4601, 0.6178], ["Ho", 0.8247, 0.5071, 0.9548], ["O", 0.0121, 0.9034, 0.4702], ["O", 0.8514, 0.9942, 0.182], ["Zn", 0.9932, 0.1819, 0.4174], ["O", 0.7716, 0.3151, 0.9679], ["O", 0.8317, 0.475, 0.1485], ["Zn", 0.2672, 0.0505, 0.2646], ["Zn", 0.9829, 0.0819, 0.1696], ["O", 0.8817, 0.003, 0.6555], ["Ho", 0.4527, 0.2125, 0.1246], ["Zn", 0.3896, 0.005, 0.6119], ["O", 0.7467, 0.5946, 0.3365], ["O", 0.7513, 0.4637, 0.7904], ["Zn", 0.3944, 0.8879, 0.3795], ["Zn", 0.1662, 0.2874, 0.2261], ["O", 0.2761, 0.4615, 0.9734], ["O", 0.9764, 0.8263, 0.0314], ["Zn", 0.0925, 0.8577, 0.1503], ["Zn", 0.3117, 0.6744, 0.5967], ["Zn", 0.1727, 0.6421, 0.1809], ["O", 0.0285, 0.0832, 0.9324], ["O", 0.6114, 0.1093, 0.0776], ["O", 0.689, 0.1744, 0.7899], ["O", 0.3789, 0.325, 0.7089], ["O", 0.4578, 0.5823, 0.5499]]}, "structure_after_r2scan": {"lattice_angstrom": [[11.638, -0.109, -0.394], [-0.109, 11.871, -0.083], [-0.394, -0.083, 11.698]], "sites_fractional": [["O", 0.1332, 0.289, 0.0602], ["Zn", 0.7677, 0.7586, 0.8428], ["O", 0.4728, 0.7421, 0.3729], ["Zn", 0.5626, 0.9823, 0.1709], ["Zn", 0.1704, 0.1164, 0.0237], ["Zn", 0.3091, 0.6034, 0.8753], ["Ho", 0.7327, 0.2543, 0.4847], ["O", 0.1403, 0.0184, 0.1582], ["O", 0.5211, 0.4444, 0.3693], ["O", 0.2307, 0.0175, 0.6595], ["Zn", 0.955, 0.4524, 0.4897], ["Ho", 0.3925, 0.8175, 0.0658], ["Zn", 0.9684, 0.9311, 0.9081], ["Zn", 0.0323, 0.6956, 0.9495], ["O", 0.7607, 0.3197, 0.3083], ["O", 0.4033, 0.9614, 0.2017], ["Ho", 0.3162, 0.3059, 0.8839], ["O", 0.0514, 0.9065, 0.7729], ["Ho", 0.8405, 0.9331, 0.3848], ["Zn", 0.65, 0.219, 0.9542], ["O", 0.8959, 0.6551, 0.8361], ["Ho", 0.8442, 0.5517, 0.6801], ["Ho", 0.7486, 0.1467, 0.2302], ["Zn", 0.7873, 0.6744, 0.472], ["Ho", 0.0765, 0.7178, 0.4535], ["O", 0.1585, 0.7471, 0.6245], ["Ho", 0.6351, 0.7543, 0.2849], ["Zn", 0.1442, 0.9899, 0.5031], ["O", 0.0637, 0.736, 0.2674], ["O", 0.166, 0.2488, 0.7711], ["Zn", 0.593, 0.4866, 0.5342], ["O", 0.4912, 0.9295, 0.5012], ["Ho", 0.6495, 0.4554, 0.2379], ["O", 0.2444, 0.4866, 0.2405], ["O", 0.8329, 0.3916, 0.5602], ["O", 0.5074, 0.3744, 0.1167], ["O", 0.2376, 0.6212, 0.4397], ["Ho", 0.9048, 0.6283, 0.2289], ["O", 0.2494, 0.9573, 0.3896], ["O", 0.3241, 0.1476, 0.9973], ["O", 0.283, 0.5568, 0.7181], ["O", 0.1687, 0.6976, 0.8628], ["Ho", 0.4387, 0.2808, 0.4147], ["Zn", 0.1251, 0.457, 0.0145], ["Zn", 0.9546, 0.8497, 0.6333], ["Zn", 0.5854, 0.0412, 0.4341], ["O", 0.4993, 0.0261, 0.7487], ["Zn", 0.9064, 0.3571, 0.23], ["O", 0.9102, 0.2116, 0.1464], ["O", 0.529, 0.6067, 0.1842], ["O", 0.3174, 0.2175, 0.2617], ["O", 0.9961, 0.4216, 0.9025], ["Zn", 0.1204, 0.6117, 0.7159], ["O", 0.5794, 0.3291, 0.5599], ["Zn", 0.4263, 0.0675, 0.8925], ["Ho", 0.7145, 0.0026, 0.724], ["Zn", 0.7804, 0.3075, 0.786], ["O", 0.5653, 0.1851, 0.3238], ["O", 0.0289, 0.4875, 0.6525], ["O", 0.7073, 0.8171, 0.4606], ["O", 0.6406, 0.816, 0.7402], ["O", 0.9261, 0.2343, 0.7658], ["O", 0.0807, 0.1468, 0.5392], ["Zn", 0.4207, 0.5099, 0.0789], ["Ho", 0.5317, 0.2103, 0.6949], ["O", 0.2795, 0.3718, 0.4854], ["O", 0.6652, 0.9778, 0.3048], ["O", 0.7499, 0.6784, 0.0057], ["O", 0.6564, 0.1111, 0.5734], ["O", 0.3932, 0.802, 0.6681], ["O", 0.8496, 0.1255, 0.4018], ["Zn", 0.5942, 0.669, 0.0336], ["O", 0.4899, 0.227, 0.8941], ["O", 0.0026, 0.5493, 0.38], ["O", 0.0536, 0.3273, 0.3284], ["Zn", 0.0385, 0.3594, 0.7515], ["Ho", 0.0294, 0.0904, 0.72], ["O", 0.4391, 0.6584, 0.9719], ["O", 0.7982, 0.9202, 0.895], ["Ho", 0.5564, 0.7573, 0.5659], ["O", 0.3997, 0.159, 0.5473], ["O", 0.2456, 0.7531, 0.1325], ["O", 0.3762, 0.9048, 0.904], ["O", 0.0301, 0.5797, 0.0763], ["Zn", 0.4946, 0.861, 0.7957], ["Ho", 0.7992, 0.8638, 0.0783], ["Ho", 0.395, 0.5775, 0.3535], ["O", 0.6876, 0.6111, 0.5848], ["Zn", 0.1649, 0.4676, 0.3951], ["Ho", 0.9568, 0.2492, 0.9668], ["Ho", 0.2273, 0.8548, 0.7626], ["Ho", 0.244, 0.2292, 0.6037], ["O", 0.9241, 0.6965, 0.5699], ["O", 0.8187, 0.7884, 0.249], ["O", 0.595, 0.8321, 0.1065], ["Zn", 0.3645, 0.4576, 0.6221], ["Ho", 0.8372, 0.5059, 0.9605], ["O", 0.0104, 0.8937, 0.4713], ["O", 0.8603, 0.9977, 0.1974], ["Zn", 0.9942, 0.2033, 0.4121], ["O", 0.784, 0.3162, 0.9693], ["O", 0.8232, 0.4766, 0.1486], ["Zn", 0.2752, 0.0562, 0.2658], ["Zn", 0.9954, 0.0788, 0.171], ["O", 0.8746, 0.9916, 0.6485], ["Ho", 0.457, 0.2061, 0.1367], ["Zn", 0.3895, 0.9964, 0.6037], ["O", 0.7379, 0.5996, 0.3291], ["O", 0.7461, 0.4617, 0.7954], ["Zn", 0.3883, 0.8803, 0.3676], ["Zn", 0.189, 0.3197, 0.2177], ["O", 0.2871, 0.4672, 0.9734], ["O", 0.9833, 0.8288, 0.0385], ["Zn", 0.1123, 0.8503, 0.1615], ["Zn", 0.3093, 0.672, 0.5943], ["Zn", 0.1641, 0.6257, 0.1898], ["O", 0.0326, 0.085, 0.9269], ["O", 0.6122, 0.1161, 0.087], ["O", 0.6935, 0.1686, 0.799], ["O", 0.3806, 0.3251, 0.7155], ["O", 0.4513, 0.5818, 0.5477]]}, "run_times": ["r²SCAN and HSE06 on the channel in our DFT code, 2 runs (3 to 12 atoms): 10 to 58 s each on 16 vCPUs (AMD EPYC).", "melt, quench and vibrations of the glass with PET-MAD, 6 runs (121 atoms): 2,553 to 4,402 s each on 4 vCPUs (AMD EPYC).", "r²SCAN relaxation of the glass in our DFT code, 6 runs (121 atoms): 184 to 1,174 s each on 16 vCPUs (AMD EPYC, Intel Xeon).", "levels of the glass in our DFT code, once with HSE06 and twice with dielectric-dependent PBE0, 6 runs (121 atoms): 358 to 782 s each on 16 vCPUs (AMD EPYC, Intel Xeon).", "melt and quench of the film with PET-MAD, 16 runs (155 atoms): 1,091 to 3,408 s each on 4 vCPUs (AMD EPYC, Intel Xeon).", "relaxation of the sheet on the film with PET-MAD and D3, 16 runs (191 atoms): 357 to 1,257 s each on 4 vCPUs (AMD EPYC).", "r²SCAN+rVV10 relaxation of the stack in our DFT code, 15 runs (191 atoms): 108 to 207 s each on 16 vCPUs (AMD EPYC, Intel Xeon).", "r²SCAN+rVV10 relaxation of the stack in our DFT code, with no result as it stopped with an error, 2 runs: 289 to 311 s each on 16 vCPUs (AMD EPYC)."]}